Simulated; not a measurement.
{"formula": "Pd4CuGaP", "space_group": "P4/mmm", "property": "optical response and colour of a metal", "method": {"name": "r²SCAN", "program": "dft", "known_error": "In our tests on 21 metals, its reflectance near 633 nm missed the measured one by 4 percentage points in the median, but by 19 to 28 in copper, TiN and AuAl₂, and in an earlier test by 38 in VN."}, "notes": ["The spectrum is that of independent particles, without local fields or spin–orbit coupling. The free electrons' damping isn't calculated, but taken as 0.1 eV. The transitions between bands are smeared by 0.1 eV, and their lifetimes, which would smooth peaks and dips, are left out.", "A reflectance is a flat surface's at normal incidence, and the colour is that of its mirror reflection in daylight. They and ε are means over polarisations. The film is free-standing and has that mean ε, and the sunlight is AM1.5G. The sphere is far smaller than the wavelength, and a value for a range is a mean over photon energy. The dip is the lowest clear local minimum from 390 to 750 nm, and its place is only rough.", "The lowest plasmon is taken as the first energy at which ε₁ rises through zero with an ε₂ under 2, or under 5 if that zero is sharp. The strongest peak of energy loss can lie far higher. Over 8 eV ε₁ often grazes zero, so the plasmon can be many eV wide, and another zero could have counted. Its energy hasn't been tested against measurement."], "values": {"unscreened_plasma_energy_of_free_electrons_eV": 5.31, "least_unscreened_plasma_energy_over_polarisations_eV": 5.0, "polarisation_of_plasmon_and_onset": "along c", "lowest_plasmon_eV": 17.49, "interband_onset_eV": null, "reflectance_percent": {"450 nm": 53, "550 nm": 56, "633 nm": 56, "650 nm": 56}, "permittivity_at_633_nm": {"ε1": -3.5, "ε2": 20}, "dip_in_reflectance": {"wavelength_nm": 560, "reflectance_percent": 55}, "interband_ε2": {"0.5 eV": 31, "0.75 eV": 45, "1 eV": 30, "1.25 eV": 23, "1.5 eV": 22, "2 eV": 19, "3 eV": 10, "5 eV": 6.5}, "plasmonic_quality_−ε1/ε2_at_633_nm": 0.17, "colour_CIELAB": {"L*": 80, "a*": -3, "b*": 2, "C*": 3}, "sunlight_absorbed_by_an_opaque_piece_percent": 39, "daylight_through_a_10_nm_film_percent": 23, "width_of_hyperbolic_range_eV": 0.0, "absorption_of_a_small_sphere_in_water_um2_per_um3": {"400 to 700 nm": 18, "700 to 1350 nm": 5.8}, "mean_interband_ε2_from_800_to_2500_nm": 31}, "structure": {"cell": {"a": 3.928, "c": 6.518}, "sites": [["Pd", "4i", 0, 0.5, 0.2791], ["Cu", "1a", 0, 0, 0], ["Ga", "1c", 0.5, 0.5, 0], ["P", "1b", 0, 0, 0.5]], "relaxed_in": "r²SCAN", "starting_structure": "a calculated one, made by putting other elements into a structure from the Materials Project or the Crystallography Open Database and relaxing it with the learned potential PET-OMat"}, "ground_state": {"method": "r²SCAN", "program": "dft", "energy_above_hull_meV_per_atom": 23, "magnetic_order": "none"}, "notes_on_the_results": {"notes": ["The free electrons' plasma energy is 5.31 eV (5.0 across c and 5.9 along c). The plasmon is given for light polarised along c, where the crystal conducts best. That polarisation's ε₁ first rises through zero at 4.35 eV, but with an ε₂ of 5.2 that is too damped to count as a plasmon. The lowest zero that is sharp, or has little loss, is the plasmon at 17.49 eV.", "Up to 8 eV, the mean ε₂ of the transitions between bands has a local peak of 45 at 0.8 eV. For light polarised along c, the ε₂ of the transitions between bands is already over 1 at 0.3 eV, the lowest energy that is looked at, so no onset is given. A clear window, in which it stays under 1 just above the plasmon, is looked for only where the plasmon lies under 5 eV.", "At 633 nm, by axis, ε is −0.50 + 17i across c and −9.4 + 27i along c. Depending on the polarisation, it reflects 51% across c and 65% along c, a contrast of 14 points.", "The absorption of a small sphere of it in water has no strong, clear peak between 0.5 and 5 eV, but rises to 57 μm² per μm³ by 5 eV. The sphere's plasmon needs ε₁ near −3.5 and a small ε₂.", "From 7.23 eV to 8 eV, the highest that is looked at, ε₁ is negative for one polarisation and positive for another, and that is the widest of several such stretches. But to count as hyperbolic it has to be larger in size than ε₂ in both, and no such range is 0.05 eV wide. Within that stretch it comes nearest at 7.44 eV, where ε is 0.40 + 5.1i across c and −0.43 + 5.3i along c."]}, "run_times": {"this_property": ["r²SCAN single point with independent-particle optics (7 atoms, 576 k-points, 110 bands, k·p interpolation between the k-points): 64 s on 4 vCPUs (AMD EPYC)."]}}